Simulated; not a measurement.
{"reaction": "[Sc(H₂O)₇]³⁺ + HPO₄²⁻ ⇌ [Sc(HPO₄)(H₂O)₅]⁺ + 2 H₂O", "what": "Binding of HPO₄²⁻, to give Sc(III) with 1 × phosphate, at a net charge of +1", "ligand": {"name": "phosphate", "as_a_neutral_molecule": "H₃PO₄", "SMILES_without_its_movable_protons,_and_with_its_donors_numbered": "[O-:1]P([O-:2])([O-:3])=[O:4]"}, "about": "An equilibrium in water at 25 °C and infinite dilution, of the sort that decides what wet etches, cleans and polishes dissolve and keep in solution. A complex here has one central atom, and is given in its lowest form found, with whatever number of bound waters that has. Ions and ligands are crossed to fill series, so many of these species would really precipitate, polymerise or react further, or form too slowly to be seen, and none of that is considered.", "series": ["Binding of HPO₄²⁻, to give M(III) with 1 × phosphate, at a net charge of +1", "Binding of L, with a charge of −2, to give Sc(III) with 1 × L, at a net charge of +1", "Binding of HPO₄²⁻, to give Sc(III) with n × phosphate, at a net charge of +3 − 2n"], "method": {"solvent": "There are two models of the water, both inside a continuum. The fuller one gives each solute 12 explicit outer waters, beyond any that are bound to its centre. The other has no outer waters. The continuum has no hydrogen bonds, and hydrates small or highly charged ions too weakly, so without outer waters a reaction that neutralises charge is often too favourable by many powers of ten.", "structures": "The learned potential OrbMol-v2, with a cheap continuum and corrections from DFT, searched the number of bound waters, the donors, the protons' places, the shape and the conformation. The lowest forms were then relaxed in B3LYP-D4 by PySCF, in C-PCM water with SMD's radii, with def2-SVP on H to F, def2-TZVP on heavier atoms (less the main groups' f functions), and diffuse functions on N, chalcogens and halogens. They were ranked by their free energy in ωB97M-V, the main method, less 8 kJ/mol for each bound water, which is our estimate of its gain from outer waters. The lowest was given outer waters, as were any close second and any likely form with one or two more bound waters, which may last only among outer ones. The lowest of those was then taken, by that method and the potential's vibrations, or by DFT's own where those were in doubt. It's used in every method. The model with no outer waters uses the form from which that cluster was begun, which needn't be its own lowest. Except under its clusters, a species is described below as it is with no outer waters.", "outer_waters": "The learned potential searched about 250 arrangements of the outer waters on that form, and B3LYP-D4 relaxed the whole of the likeliest cluster in which the solute keeps its protons and ligands. Its vibrations are from one-sided differences of DFT's forces, less the potential's estimate of their anharmonic error. A solute X has the chemical potential of X(H₂O)₁₂, less that of (H₂O)₁₂ at a twelfth of the liquid's concentration. One minimum so stands for the liquid's many arrangements. Bound waters may come off as it relaxes, which leaves more than 12 outer ones, and those further ones are subtracted at water's own chemical potential. The solute's conformation isn't searched again among the waters, so it may keep an inner hydrogen bond that they would really open. A free ligand, or an ion with only water's ligands, usually has the mean of two or three independent searches. Any CCSD(T) value with outer waters is ωB97M-V's, plus what CCSD(T) changes in the reaction without them, in which each proton is for this counted as H₃O⁺ less H₂O. There is none if a species has another form among the waters.", "free_energies": "All methods share the terms for nuclear motion: a rigid rotor with B3LYP-D4's unscaled harmonic vibrations, from differences of its forces, with Grimme's free-rotor entropy for modes under about 100 cm⁻¹. Small imaginary wavenumbers, which waters' nearly free turns often give, count as real. The terms include the spin's multiplicity and the symmetry number, which for a complex and its clusters is that of its donors on the nearest ideal polyhedron, halved if it's chiral and its ligand isn't. A linear complex has the whole molecule's, if that is larger. Other forms, conformers and orbital degeneracy aren't counted. Solutes are at 1 mol/L, and water is the pure liquid.", "energies": "Final energies are single points by PySCF, in the def2-TZVPD basis with density fitting, in SMD's continuum of water at 25 °C, with SMD18's radii for Br and I and at least 2 Å for each metal. Elements past Kr have def2's scalar-relativistic core potentials, and there is no other relativity, no spin–orbit coupling and no counterpoise correction. The second continuum is C-PCM, with 1.2 times the van der Waals radii (1.32 Å for H, and at least 2.4 Å for metals) and no surface tensions. The values in a vacuum are on the same structures. There most ions with two or more negative charges don't bind their last electrons, which only the basis holds in. CCSD(T) is a composite estimate of its basis limit in a vacuum, with ωB97M-V's solvation energy added: Hartree–Fock in quadruple zeta, MP2's correlation extrapolated from triple and quadruple zeta (both by PySCF), and Psi4's DLPNO-CCSD(T) less its local MP2 in triple zeta, with its normal cut-offs, but for a tight one on pairs and looser ones on triples. The bases are jun-cc-pV(n+d)Z for H, B to F and Al to Cl, cc-pwCVnZ for the d block, and aug-cc-pwCVnZ less its highest diffuse shell for the heavier p block, with core potentials from Cu on. The d block's outer cores and the heavier p block's d shells are correlated, and other cores are frozen. On 14 small reactions of ours, the local approximation was 0.014 eV (0.6% of their mean size) from canonical CCSD(T) on average, and at most 0.04 eV (3%), and bound every complex a little too weakly.", "water": "With outer waters, a water molecule's chemical potential is the step from (H₂O)₁₂ to (H₂O)₁₃, by the means of about 16 searches of each. Without them, it's that of one molecule in the continuum, at 55.34 mol/L.", "properties": "Charges, spins and Wiberg's bond orders are of ωB97M-V's orbitals in SMD, in intrinsic atomic orbitals that are built on the free atoms' Hartree–Fock orbitals. The frontier levels are that calculation's too, where the lowest empty one is often a diffuse state, and the dipole is about the centre of mass.", "tests": "Of 464 species that were searched again with twice the starts, 13 came out over 14 kJ/mol lower with outer waters, which is 2.5 powers of ten in a constant, and 13 as much higher. The largest fall was 25 kJ/mol. Of 925 searches of outer waters on ions that had several, 1 ended over 25 kJ/mol above their middle one, or the lower of two. Such a stray is left out, but wouldn't be noticed in a complex with a ligand, which nearly always has only one. In 189 reactions with no outer waters, ωB97M-V/def2-QZVPPD was 2.9 kJ/mol from the main method on average (4.2% of their free energies' mean size). In 189 reactions with no outer waters, ωB97M-V by Psi4 was 0.9 kJ/mol from the main method on average (1.3% of their free energies' mean size).", "runs": "The runs below include those on rival forms, whose warnings needn't apply to the forms that are used."}, "results": [{"model": "with 12 outer waters", "equation": "[Sc(H₂O)₇]³⁺ + HPO₄²⁻ ⇌ [Sc(HPO₄)(H₂O)₅]⁺ + 2 H₂O", "known_error": "Against 553 binding constants that were measured, or follow from measured constants, ωB97M-V's values with 12 outer waters were 2.5 powers of ten off on average (50% of their mean size), with a mean error of +1.8. The other methods' average misses were: PBE0-D3(BJ) 3.3, r²SCAN-D4 2.9, CCSD(T) 2.5 (on 131). Between like-charged cases that differ only in the ion or the ligand, the 2741 changes were off by 67% of their measured mean size, and 92% of the 1754 of a power of ten or more had the right sign. Within one oxidation state, the 2708 changes were off by 67% of their measured mean size, and 92% of the 1736 of a power of ten or more had the right sign. The check of ωB97M-V, whose marks were 2 powers of ten, 50% and 85%, was missed. For the 270 with a ligand that we class, like this one, as binding by one donor, the mean error was +0.3, with a standard deviation of 1.9. For the 22 with this case's charges, the mean error was +1.6, with a standard deviation of 1.7. For the 7 with this ion, the mean error was +0.7, with a standard deviation of 2.4. For the 30 with this ligand, the mean error was −0.5, with a standard deviation of 2.0.", "scatter": "Independent searches of one solute's outer waters scatter by about 6 kJ/mol, which here is a standard deviation of about 1.4 in the value.", "log₁₀ K of binding": {"ωB97M-V": 8.5, "PBE0-D3(BJ)": 9.4, "r²SCAN-D4": 8.3, "CCSD(T)": 10.3}, "agreement": "The 4 methods agree in sign, and span 2.0, or 24% of ωB97M-V's value. They share the structures and the model of the water, whose errors aren't in that spread."}, {"model": "with no outer waters", "equation": "[Sc(H₂O)₇]³⁺ + HPO₄²⁻ ⇌ [Sc(HPO₄)(H₂O)₅]⁺ + 2 H₂O", "known_error": "Against 553 binding constants that were measured, or follow from measured constants, ωB97M-V's values with no outer waters were 9.3 powers of ten off on average (185% of their mean size), with a mean error of +9.3. The other methods' average misses were: PBE0-D3(BJ) 10.0, r²SCAN-D4 10.1, LC-ωPBE-D3(BJ) 10.4, CCSD(T) 9.1 (on 188). Between like-charged cases that differ only in the ion or the ligand, the 2741 changes were off by 121% of their measured mean size, and 93% of the 1754 of a power of ten or more had the right sign. Within one oxidation state, the 2708 changes were off by 120% of their measured mean size, and 93% of the 1736 of a power of ten or more had the right sign. The check of ωB97M-V, whose marks were 2 powers of ten, 50% and 85%, was missed. For the 270 with a ligand that we class, like this one, as binding by one donor, the mean error was +6.9, with a standard deviation of 5.1. For the 22 with this case's charges, the mean error was +14.4, with a standard deviation of 6.3. For the 7 with this ion, the mean error was +13.3, with a standard deviation of 3.9. For the 30 with this ligand, the mean error was +6.5, with a standard deviation of 3.8.", "log₁₀ K of binding": {"ωB97M-V": 22.9, "PBE0-D3(BJ)": 24.0, "r²SCAN-D4": 24.1, "LC-ωPBE-D3(BJ)": 23.8, "CCSD(T)": 24.7}, "agreement": "The 5 methods agree in sign, and span 1.8, or 8% of ωB97M-V's value. They share the structures and the model of the water, whose errors aren't in that spread.", "in_another_continuum": {"ωB97M-V in C-PCM": 37.6}}], "free_energy's_parts_kJ_per_mol": {"ωB97M-V energy in a vacuum": -2409.0, "ωB97M-V SMD solvation": 2292.7, "B3LYP-D4 nuclear motion, with spin and symmetry": -14.6, "total with no outer waters": -130.9, "ωB97M-V change to the model with outer waters": 82.3, "total with 12 outer waters": -48.6}, "species": [{"species": "[Sc(H₂O)₇]³⁺", "spin": "singlet", "coordination_number": 7, "shape": "capped octahedral", "bonds_to_the_centre": [{"donor": "H₂O", "B3LYP-D4_lengths_Å": [2.16, 2.173, 2.178, 2.189, 2.195, 2.199, 2.212], "ωB97M-V_bond_orders": [0.38, 0.36, 0.37, 0.35, 0.35, 0.35, 0.33]}], "ωB97M-V_charges_e": {"Sc": 1.55, "H₂O, on average": 0.21}, "most_positive_proton": {"on": "O", "ωB97M-V_charge_e": 0.447, "B3LYP-D4_bond_length_Å": 0.972}, "ωB97M-V_levels_eV": {"highest filled": -12.753, "lowest empty": 0.235}, "ωB97M-V_dipole_D": 4.63, "ωB97M-V_SMD_solvation_energy_kJ_per_mol": -1905.3, "CCSD_T1_diagnostic": 0.0109, "B3LYP-D4_zero_point_energy_kJ_per_mol": 456.4, "symmetry_number": 3, "searched": {"relaxations by the learned potential": 264, "constitutions ranked by DFT": 11, "forms that DFT began to relax": 6}, "other_forms": [{"form": "[Sc(H₂O)₈]³⁺", "spin": "singlet", "shape": "square antiprismatic", "donors": {"H₂O": 8}, "free_energy_above_it_with_no_outer_waters_kJ_per_mol": {"ωB97M-V": 6.5, "PBE0-D3(BJ)": 12.3, "r²SCAN-D4": 4.6, "LC-ωPBE-D3(BJ)": 13.4}}, {"form": "[Sc(H₂O)₆]³⁺", "spin": "singlet", "shape": "octahedral", "donors": {"H₂O": 6}, "free_energy_above_it_with_no_outer_waters_kJ_per_mol": {"ωB97M-V": -2.6, "PBE0-D3(BJ)": -6.2, "r²SCAN-D4": 3.5, "LC-ωPBE-D3(BJ)": -10.1}}], "forms_compared_with_outer_waters": {"about": "Each is from its own search, and as DFT left it. Their free energies are by ωB97M-V and the learned potential's vibrations, and are unsure by about 10 kJ/mol. ", "forms": [{"form": "[Sc(H₂O)₇]³⁺", "spin": "singlet", "shape": "capped trigonal prismatic", "donors": {"H₂O": 7}, "free_energy_kJ_per_mol": 0}, {"form": "[Sc(H₂O)₈]³⁺", "spin": "singlet", "shape": "square antiprismatic", "donors": {"H₂O": 8}, "free_energy_kJ_per_mol": 9}]}, "its_clusters_with_outer_waters": [{"hydrogen_bonds_given_to_the_outer_waters": 12, "hydrogen_bonds_taken_from_them": 1, "ωB97M-V_charge_on_them_e": 0.93, "B3LYP-D4_bonds_to_the_centre_Å": {"H₂O": [2.141, 2.158, 2.164, 2.188, 2.199, 2.228, 2.256]}, "ωB97M-V_chemical_potential_less_that_with_no_outer_waters_kJ_per_mol": -60.4}, {"hydrogen_bonds_given_to_the_outer_waters": 13, "hydrogen_bonds_taken_from_them": 3, "ωB97M-V_charge_on_them_e": 0.87, "B3LYP-D4_bonds_to_the_centre_Å": {"H₂O": [2.143, 2.181, 2.2, 2.211, 2.22, 2.227, 2.238]}, "ωB97M-V_chemical_potential_less_that_with_no_outer_waters_kJ_per_mol": -45.9}]}, {"species": "HPO₄²⁻", "spin": "singlet", "the_ligands'_movable_protons_are_on": {"phosphoryl O": 1}, "most_positive_proton": {"on": "O", "ωB97M-V_charge_e": 0.405, "B3LYP-D4_bond_length_Å": 0.97}, "ωB97M-V_most_negative_donor's_charge_e": -1.22, "ωB97M-V_levels_eV": {"highest filled": -8.876, "lowest empty": 1.12}, "ωB97M-V_dipole_D": 5.08, "ωB97M-V_SMD_solvation_energy_kJ_per_mol": -1017.7, "CCSD_T1_diagnostic": 0.0162, "B3LYP-D4_zero_point_energy_kJ_per_mol": 65.9, "symmetry_number": 1, "searched": {"relaxations by the learned potential": 176, "constitutions ranked by DFT": 1, "forms that DFT began to relax": 3}, "its_clusters_with_outer_waters": [{"hydrogen_bonds_given_to_the_outer_waters": 1, "hydrogen_bonds_taken_from_them": 10, "ωB97M-V_charge_on_them_e": -0.66, "ωB97M-V_chemical_potential_less_that_with_no_outer_waters_kJ_per_mol": -61.8}, {"hydrogen_bonds_given_to_the_outer_waters": 1, "hydrogen_bonds_taken_from_them": 8, "ωB97M-V_charge_on_them_e": -0.56, "ωB97M-V_chemical_potential_less_that_with_no_outer_waters_kJ_per_mol": -60.8}, {"hydrogen_bonds_given_to_the_outer_waters": 1, "hydrogen_bonds_taken_from_them": 10, "ωB97M-V_charge_on_them_e": -0.68, "ωB97M-V_chemical_potential_less_that_with_no_outer_waters_kJ_per_mol": -68.3}]}, {"species": "[Sc(HPO₄)(H₂O)₅]⁺", "spin": "singlet", "coordination_number": 7, "shape": "pentagonal bipyramidal", "opposite_each_other": ["H₂O and H₂O"], "bonds_to_the_centre": [{"donor": "phosphoryl O of HPO₄", "B3LYP-D4_lengths_Å": [2.12, 2.122], "ωB97M-V_bond_orders": [0.48, 0.48]}, {"donor": "H₂O", "B3LYP-D4_lengths_Å": [2.176, 2.183, 2.218, 2.223, 2.25], "ωB97M-V_bond_orders": [0.35, 0.35, 0.33, 0.32, 0.31]}], "ωB97M-V_charges_e": {"Sc": 1.42, "HPO₄": -1.37, "H₂O, on average": 0.19}, "the_ligands'_movable_protons_are_on": {"phosphoryl O": 1}, "most_positive_proton": {"on": "O", "ωB97M-V_charge_e": 0.445, "B3LYP-D4_bond_length_Å": 0.971}, "ωB97M-V_levels_eV": {"highest filled": -10.42, "lowest empty": 0.374}, "ωB97M-V_dipole_D": 30.91, "ωB97M-V_SMD_solvation_energy_kJ_per_mol": -568.7, "CCSD_T1_diagnostic": 0.015, "B3LYP-D4_zero_point_energy_kJ_per_mol": 394.5, "symmetry_number": 2, "searched": {"relaxations by the learned potential": 220, "constitutions ranked by DFT": 32, "forms that DFT began to relax": 9}, "other_forms": [{"form": "[Sc(HPO₄)(H₂O)₆]⁺", "spin": "singlet", "shape": "capped trigonal prismatic", "donors": {"phosphoryl O of HPO₄": 1, "H₂O": 6}, "the_ligands'_movable_protons_are_on": {"phosphoryl O": 1}, "free_energy_above_it_with_no_outer_waters_kJ_per_mol": {"ωB97M-V": 10.3, "PBE0-D3(BJ)": 7.6, "r²SCAN-D4": 4.9, "LC-ωPBE-D3(BJ)": 13.0}}, {"form": "[Sc(H₂PO₄)(OH)(H₂O)₅]⁺", "spin": "singlet", "shape": "capped trigonal prismatic", "donors": {"phosphoryl O of H₂PO₄": 1, "H₂O": 5, "OH": 1}, "the_ligands'_movable_protons_are_on": {"phosphoryl O": 2}, "free_energy_above_it_with_no_outer_waters_kJ_per_mol": {"ωB97M-V": 15.1, "PBE0-D3(BJ)": 13.1, "r²SCAN-D4": 10.2, "LC-ωPBE-D3(BJ)": 18.8}}], "B3LYP-D4_harmonic_wavenumbers_cm⁻¹": "43 45 65 81 94 114 129 145 147 165 172 178 190 192 214 225 232 242 261 266 273 284 302 320 325 346 368 377 381 395 441 492 515 529 533 533 586 604 643 820 961 964 1009 1203 1563 1566 1570 1573 1610 3746 3748 3749 3752 3754 3757 3827 3828 3830 3830 3841", "B3LYP-D4_atoms_Å": "Sc 0.000 0.000 0.000; O 0.690 -1.162 -1.634; P -0.020 -0.334 -2.741; O -0.688 0.756 -1.860; O -1.189 -1.248 -3.379; O 0.812 0.126 -3.885; O -1.778 1.249 0.470; O 0.072 0.303 2.229; O 1.359 1.699 -0.029; O 1.734 -1.162 0.752; O -1.387 -1.651 0.340; H -1.802 -1.610 -2.717; H -2.341 1.110 1.249; H -2.373 1.388 -0.285; H -0.429 1.005 2.673; H 0.043 -0.465 2.823; H 1.158 2.487 -0.560; H 1.831 2.002 0.763; H 2.048 -1.882 0.183; H 1.915 -1.418 1.670; H -1.111 -2.562 0.149; H -1.957 -1.689 1.125", "forms_compared_with_outer_waters": {"about": "Each is from its own search, and as DFT left it. Their free energies are by ωB97M-V and the learned potential's vibrations, and are unsure by about 10 kJ/mol. ", "forms": [{"form": "[Sc(HPO₄)(H₂O)₅]⁺", "spin": "singlet", "shape": "capped trigonal prismatic", "donors": {"phosphoryl O of HPO₄": 2, "H₂O": 5}, "the_ligands'_movable_protons_are_on": {"phosphoryl O": 1}, "free_energy_kJ_per_mol": 0}, {"form": "[Sc(HPO₄)(H₂O)₆]⁺", "spin": "singlet", "shape": "capped octahedral", "donors": {"phosphoryl O of HPO₄": 1, "H₂O": 6}, "the_ligands'_movable_protons_are_on": {"phosphoryl O": 1}, "free_energy_kJ_per_mol": 6}, {"form": "[Sc(HPO₄)(H₂O)₇]⁺", "spin": "singlet", "shape": "square antiprismatic", "donors": {"phosphoryl O of HPO₄": 1, "H₂O": 7}, "the_ligands'_movable_protons_are_on": {"phosphoryl O": 1}, "free_energy_kJ_per_mol": 22}]}, "its_clusters_with_outer_waters": [{"hydrogen_bonds_given_to_the_outer_waters": 11, "hydrogen_bonds_taken_from_them": 7, "ωB97M-V_charge_on_them_e": 0.48, "B3LYP-D4_bonds_to_the_centre_Å": {"phosphoryl O of HPO₄": [2.153, 2.192], "H₂O": [2.183, 2.187, 2.191, 2.223, 2.229]}, "ωB97M-V_chemical_potential_less_that_with_no_outer_waters_kJ_per_mol": -52.6}], "the_first_cluster's_B3LYP-D4_atoms_Å": "Sc 0.000 0.000 0.000; O 0.411 -1.104 -1.802; P 0.006 0.000 -2.807; O -0.573 1.059 -1.833; O -1.152 -0.565 -3.739; O 1.118 0.495 -3.690; O -1.965 0.841 0.633; O 0.060 -0.099 2.184; O 1.092 1.883 0.250; O 2.010 -0.803 0.288; O -1.131 -1.888 0.312; H -1.870 -0.997 -3.184; H -2.430 0.263 1.283; H -2.601 1.022 -0.105; H 0.142 0.672 2.796; H 0.454 -0.896 2.611; H 1.585 2.126 -0.582; H 1.755 1.899 0.997; H 2.324 -1.544 -0.276; H 2.545 -0.790 1.118; H -0.535 -2.673 0.413; H -1.738 -1.866 1.086; O -0.982 3.351 1.505; H -0.191 3.136 0.968; H -1.555 2.582 1.305; O 2.375 2.406 -2.078; H 3.315 2.181 -2.016; H 1.997 1.750 -2.713; O 2.405 -2.811 -1.574; H 1.572 -2.329 -1.811; H 3.054 -2.368 -2.160; O 2.728 1.941 2.381; H 1.992 2.101 3.008; H 2.989 1.009 2.543; O 0.256 2.186 3.644; H -0.266 2.733 3.002; H -0.140 2.325 4.517; O 3.321 -0.795 2.670; H 4.200 -1.198 2.720; H 2.684 -1.467 3.010; O -2.936 -1.546 -1.993; H -3.308 -0.664 -1.792; H -2.356 -1.748 -1.230; O 0.776 -3.806 0.671; H 0.575 -4.755 0.661; H 1.460 -3.673 -0.014; O 1.180 -2.430 3.065; H 0.868 -2.940 3.827; H 1.069 -3.013 2.277; O 3.525 -0.937 -3.424; H 4.147 -0.312 -3.024; H 2.686 -0.428 -3.516; O -3.260 1.263 -1.668; H -3.729 2.080 -1.892; H -2.323 1.375 -1.960; O -2.947 -1.170 2.247; H -3.872 -1.460 2.217; H -2.711 -1.157 3.189"}], "run_times": ["a search by a learned potential (OrbMol-v2, with a cheap continuum), with single points by B3LYP-D4 in C-PCM water in PySCF, 3 runs (3 to 28 atoms): 18 to 490 s each on 8 vCPUs (AMD EPYC).", "relaxation of the likeliest forms by B3LYP-D4 in C-PCM water, in PySCF (28 atoms): 614 s on 8 vCPUs (AMD EPYC).", "a search by a learned potential (OrbMol-v2, with a cheap continuum), with single points and forces by B3LYP-D4 in C-PCM water in PySCF (28 atoms): 324 s on 8 vCPUs (AMD EPYC).", "relaxation of the likeliest forms by B3LYP-D4 in C-PCM water, in PySCF, 2 runs (3 to 6 atoms): 17 to 89 s each on 4 vCPUs (AMD EPYC, Intel Xeon).", "vibrations by B3LYP-D4 in C-PCM water, in PySCF, 2 runs (3 to 6 atoms): 5 to 32 s each on 4 vCPUs (AMD EPYC).", "def2-TZVPD single points in PySCF, in four functionals in SMD water, and in ωB97M-V also in C-PCM and a vacuum, 9 runs (3 to 25 atoms): 11 to 1,187 s each on 4 vCPUs (AMD EPYC, Intel Xeon).", "vibrations by B3LYP-D4 in C-PCM water, in PySCF, 6 runs (19 to 25 atoms): 213 to 1,216 s each on 16 vCPUs (AMD EPYC).", "a search of outer waters by a learned potential (OrbMol-v2, with a cheap continuum), 10 runs (42 to 64 atoms): 477 to 1,728 s each on 32 vCPUs (AMD EPYC, Intel Xeon).", "relaxation with outer waters by B3LYP-D4 in C-PCM water, in PySCF, 8 runs (42 to 61 atoms): 444 to 1,315 s each on 16 vCPUs (AMD EPYC, Intel Xeon).", "def2-TZVPD single points in PySCF, in three functionals in SMD water, 7 runs (58 to 64 atoms): 650 to 1,610 s each on 32 vCPUs (AMD EPYC, Intel Xeon).", "vibrations with outer waters by B3LYP-D4 in C-PCM water, in PySCF, 10 runs (42 to 58 atoms): 1,220 to 2,976 s each on 32 vCPUs (AMD EPYC, Intel Xeon).", "def2-TZVPD single points in PySCF, in three functionals in SMD water, 3 runs (42 atoms): 458 to 508 s each on 16 vCPUs (AMD EPYC).", "a search by a learned potential (OrbMol-v2, with a cheap continuum), with single points and forces by B3LYP-D4 in C-PCM water in PySCF (28 atoms): 684 s on 16 vCPUs (Intel Xeon).", "relaxation of the likeliest forms by B3LYP-D4 in C-PCM water, in PySCF (28 atoms): 1,106 s on 16 vCPUs (AMD EPYC).", "def2-TZVPD single points in PySCF, in four functionals in SMD water, and in ωB97M-V also in C-PCM and a vacuum (28 atoms): 701 s on 8 vCPUs (AMD EPYC).", "a search for forms with more bound waters by a learned potential (OrbMol-v2, with a cheap continuum), with single points by B3LYP-D4 in C-PCM water in PySCF (28 atoms): 70 s on 8 vCPUs (Intel Xeon).", "relaxation with outer waters by B3LYP-D4 in C-PCM water, in PySCF, 2 runs (61 to 64 atoms): 929 to 1,649 s each on 32 vCPUs (AMD EPYC)."]}